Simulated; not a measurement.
{"formula": "NaAgSnCl4", "space_group": "Imma", "property": "refractive index and optical absorption", "method": {"name": "r²SCAN+rVV10 by independent particles, moved to HSE06's gap, without excitons, local fields, phonons or spin–orbit coupling", "program": "dft", "known_error": "In our tests on 54 crystals with direct gaps over 1.2 eV, it missed the refractive index measured below the gap by 3% on average, while Abbe numbers were about a quarter too high, and absorption near the edge was often only half the measured."}, "notes": ["The onsets share the error of HSE06's gap. In our tests on 80 compounds of Cu or Ag, HSE06 missed the measured gap by 0.35 eV on average, and was usually too narrow.", "Coordinates of k are in the reciprocal axes of the conventional cell.", "The remaining notes are on the crystal's structure and ground state.", "r²SCAN+rVV10 puts Cu's and Ag's filled d levels too high, so such a compound's gap is typically 1 to 2 eV too narrow, and can close."], "values": {"refractive_index_at_long_wavelengths": 1.94, "electronic_permittivity": 3.75, "refractive_index_at_589_nm": 2.01, "refractive_index_at_589_nm_by_polarisation": {"along a": 1.99, "along b": 2.02, "along c": 2.01}, "birefringence_at_long_wavelengths": 0.032, "birefringence_at_589_nm": 0.03, "abbe_number": 18, "onset_of_direct_absorption_at_1_per_μm_eV": 3.74, "onset_above_band_gap_eV": 0.17, "onset_of_direct_absorption_at_10_per_μm_eV": 4.23, "direct_absorption_at_589_nm_per_μm": 0, "efficiency_of_an_ideal_solar_cell_0.5_μm_thick_by_direct_absorption_percent": 0.4}, "structure": {"cell": {"a": 7.913, "b": 8.373, "c": 11.255}, "sites": [["Na", "4c", 0.25, 0.25, 0.25], ["Ag", "4e", 0, 0.25, 0.6527], ["Sn", "4a", 0, 0, 0], ["Cl", "8h", 0, 0.0216, 0.2491], ["Cl", "8i", 0.2461, 0.25, 0.001]], "relaxed_in": "r²SCAN+rVV10", "starting_structure": "a calculated one from the Alexandria database"}, "ground_state": {"method": "r²SCAN+rVV10", "program": "dft", "energy_above_hull_meV_per_atom": 62, "magnetic_order": "none"}, "notes_on_the_results": {"notes": ["Every transition is moved up by 0.68 eV, which makes the least direct gap 3.73 eV, as in HSE06. The band gap in HSE06 is 3.57 eV, and without phonons nothing is absorbed between the two.", "The transition across r²SCAN+rVV10's least direct gap, at the zone-boundary point k = (0.5, 0, 0.5), is weak: its Kane energy 2|p|²/m is 0.97 eV, as a mean over polarisations (2.0 along a, 0.00 along b and 0.93 along c). The first transition at that point whose mean Kane energy is 1 eV or more lies 1.48 eV higher.", "Some polarisation reaches 1 per μm at 3.73 eV, and at 4.16 eV all of them do, a spread of 0.42 eV. By axis, it is first reached at 3.73 eV along a, 4.16 eV along b and 3.74 eV along c.", "Up to 11 eV, the mean ε₂, smoothed by 0.1 eV, has peaks of 5.6 at 5.3 eV and 4.5 at 7.6 eV."]}, "run_times": {"this_property": ["HSE06 single point with band energies (14 atoms, 3×3×3 k-mesh, bands at 6 k-points): 37 s on 16 vCPUs (Intel Xeon).", "r²SCAN+rVV10 single point with independent-particle optics (14 atoms, 48 k-points, 138 bands, k·p interpolation between the k-points): 95 s on 4 vCPUs (Intel Xeon).", "r²SCAN+rVV10 single point with independent-particle optics (14 atoms, 48 k-points, 1 k-point for the optics, 30 empty bands): 45 s on 4 vCPUs (Intel Xeon).", "Together these used 19 vCPU-minutes."]}}